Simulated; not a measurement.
{"formula": "La6Pb2C", "space_group": "Fm-3m", "property": "plasma frequency and Fermi velocity", "method": {"name": "r²SCAN", "program": "The DFT code and BoltzTraP2 26.3.1", "known_error": "In our tests on 28 metals, its plasma frequencies missed the measured ones by 13% in the median and were mostly too high, most of all in the magnets Fe and FeSn, at 1.7 and 2.6 times the measured."}, "notes": ["BoltzTraP2 interpolated the bands from 826 irreducible k-points. The sums over the Fermi surface are at 300 K, without spin–orbit coupling, averaged over magnetic domains. The plasma frequency is Drude's, unscreened. All electrons are taken to have one mean free path λ, which isn't calculated. Correlations that make electrons heavier are left out.", "These are the figures of the magnetic order that is given, and can change much with that order."], "caution": "The crystal's structure or ground state is in some doubt; see the notes after the results.", "values": {"plasma_frequency_eV": 2.35, "rms_fermi_velocity_1e5_m_per_s": 3.28, "resistivity_times_mean_free_path_1e-16_ohm_m2": 31.8}, "structure": {"cell": {"a": 10.329}, "sites": [["La", "24e", 0.2453, 0, 0], ["Pb", "8c", 0.25, 0.25, 0.25], ["C", "4a", 0, 0, 0]], "relaxed_in": "r²SCAN", "starting_structure": "a calculated one from the Alexandria database"}, "ground_state": {"method": "r²SCAN", "program": "dft", "energy_above_hull_meV_per_atom": 14, "magnetic_order": "antiferromagnetic"}, "notes_on_the_results": {"notes": ["On their own k-mesh, these sums have 0.60 states per eV and atom at the Fermi level.", "The remaining notes are on the crystal's structure and ground state.", "DFT often gives a metal weak moments that the real one lacks, so this one's may not be real.", "In its magnetic order, a distortion shifts atoms by up to 0.02 Å, which is averaged out in the structure that is given."]}, "run_times": {"this_property": ["r²SCAN single point with band energies, 10 runs (18 atoms, 256 k-points, spin-polarised): from 70 s (bands at 28 k-points) to 4.6 min (bands at 413 k-points) on 16 vCPUs (Intel Xeon), summing to 30 min.", "BoltzTraP2, band interpolation and Boltzmann transport, 5 runs (18 atoms, 26 bands): from 3 s (28 irreducible k-points) to 10 s (826 irreducible k-points) on 4 vCPUs (AMD EPYC), summing to 24 s.", "Together these used 8.1 vCPU-hours."]}}